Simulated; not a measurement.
{"reaction": "[ZnMe(OiPr)]2 → 2 ZnMe(OiPr)", "what": "Splitting the dimer of isopropoxo(methyl)zinc, in the gas", "ligands": {"Me": "methyl", "OiPr": "isopropoxo"}, "about": "Each species is calculated as one uncharged molecule in vacuum, in its lowest form found, whatever its form in a real solid, liquid or vapour. Molecules are chosen to fill series, and some have never been made.", "series": ["Splitting the dimer of Zn(OiPr)Z, in the gas", "Splitting the dimer of ZnMeZ, in the gas"], "method": {"program": "The DFT code, in Gaussian basis sets, with all electrons and scalar relativity (X2C).", "structures": "Shapes, conformers and spins were searched with the learned potential OrbMol-v2. The lowest few of each spin were then relaxed in PBE0-D3(BJ), which also gave the harmonic vibrations. That used x2c-TZVPPall on C and H, and the energies' basis on other atoms.", "energies": "Single points on those structures, each with a search for lower electronic states, in x2c-TZVPPall (quadruple zeta from K on) with added diffuse functions, and with no counterpoise correction. Open shells are unrestricted, and so is a singlet where that lowers it. Each species has the spin that is lowest in ωB97M-V, which is the main method. ωB97M(2) is a double hybrid.", "CCSD(T)": "On restricted Hartree–Fock orbitals, in x2c-TZVPPall, plus MP2's change on going to x2c-QZVPPall with added diffuse functions. Hf to Hg instead have cc-pwCVTZ-PP and cc-pwCVQZ-PP, with core potentials. The valence is correlated, with any shells just under it, and the rest is frozen. It isn't extrapolated to a complete basis.", "thermal_terms": "An ideal gas at 1 bar, of rigid rotors with PBE0-D3(BJ)'s unscaled harmonic vibrations. The entropy of modes under about 100 cm⁻¹ is damped by Grimme's formula. Only one conformer counts, so entropies and free energies of floppy molecules are rough. All the methods share these terms, and the spin–orbit shift.", "charges_and_bond_orders": "Intrinsic charges and spin populations come from the DFT code's own form of intrinsic atomic orbitals, and bond orders are Wiberg–Mayer indices in similar orbitals.", "spin_orbit_coupling": "Only degenerate radicals' first-order lowering is counted, from their PBE0 orbitals, or for a free atom from the DFT code's built-in PBE atom."}, "check_against_measurements": "This reaction counts as unchecked, as the check had too few cases like it. On 20 measured enthalpies of splitting dimers (halides of Li, Na, K, Al, Ga, In, Sn and Fe, and Al2Me6), ωB97M-V is off by a mean of 5 kJ/mol (3.1%), and passes the marks that were set beforehand.", "check_of_the_search": "Of 139 random reactions that were searched again, with 2.5 times the effort and other random starts, 0 of 263 species and 2 of 32 saddles came out over 4 kJ/mol lower. The largest fall in a barrier was 41 kJ/mol (13%). The reaction enthalpies moved by a mean of 0.1 kJ/mol (0.04%). That leaves out 1 whose repeat hadn't ended.", "products_less_reactants": {"enthalpy_at_298_K_kJ_per_mol": {"ωB97M-V": 156.1, "PBE0-D3(BJ)": 149.0, "r²SCAN-D4": 151.5, "ωB97M(2)": 156.9, "CCSD(T)": 171.4}, "agreement": "The 5 values agree on its sign. They span 22 kJ/mol, or 14% of ωB97M-V's.", "its_parts_kJ_per_mol": {"ωB97M-V electronic energy": 161.8, "spin–orbit shift": 0.0, "PBE0-D3(BJ) zero-point energy": -4.0, "heating to 298 K": -1.7}, "PBE0-D3(BJ)_entropy_at_298_K_J_per_mol_K": 184, "ωB97M-V_Gibbs_energy_at_1_bar_kJ_per_mol": {"298 K": 101, "500 K": 61, "700 K": 21}, "D3(BJ)_dispersion's_part_of_PBE0's_value_kJ_per_mol": 21.3}, "ceilings_on_the_rate": {"method": "A rough ceiling, as no path was searched: the equilibrium constant, times the rate at which the two products would rejoin if every collision of hard spheres 5 Å across did so, and at most kT/h. A barrier to rejoining, a change of spin or the need to line up makes the real rate lower, perhaps by powers of ten. It's the forward rate alone, in the high-pressure limit, so a small molecule at a reactor's pressure can be far slower, and a surface far faster. The rates aren't checked against measurements, and an error of 10 kJ/mol changes one 8-fold at 300 °C. The methods share their entropies, whose error can be tenfold too, and isn't in the spread.", "200 °C": {"log10_of_the_rate_per_s": {"ωB97M-V": 2.0, "PBE0-D3(BJ)": 2.8, "r²SCAN-D4": 2.5, "ωB97M(2)": 2.0, "CCSD(T)": 0.3}, "spread_across_methods_in_powers_of_ten": 2.5, "in_ωB97M-V": {"set_by": "the products' parting", "ΔH_kJ_per_mol": 153, "log10_of_the_prefactor_of_exp(−ΔH/RT)_per_s": 18.9}}, "300 °C": {"log10_of_the_rate_per_s": {"ωB97M-V": 5.1, "PBE0-D3(BJ)": 5.7, "r²SCAN-D4": 5.5, "ωB97M(2)": 5.0, "CCSD(T)": 3.7}, "spread_across_methods_in_powers_of_ten": 2.0, "in_ωB97M-V": {"set_by": "the products' parting", "ΔH_kJ_per_mol": 152, "log10_of_the_prefactor_of_exp(−ΔH/RT)_per_s": 18.9}}, "400 °C": {"log10_of_the_rate_per_s": {"ωB97M-V": 7.2, "PBE0-D3(BJ)": 7.8, "r²SCAN-D4": 7.6, "ωB97M(2)": 7.2, "CCSD(T)": 6.0}, "spread_across_methods_in_powers_of_ten": 1.7, "in_ωB97M-V": {"set_by": "the products' parting", "ΔH_kJ_per_mol": 150, "log10_of_the_prefactor_of_exp(−ΔH/RT)_per_s": 18.8}}}, "species": [{"species": "[ZnMe(OiPr)]2", "name": "isopropoxo(methyl)zinc dimer", "formula": "C8H20O2Zn2", "spin": "singlet", "starts_relaxed": {"by the learned potential": 64, "by DFT, until clearly higher": 2}, "in_PBE0-D3(BJ)": {"bonds_to_the_centre": [{"ligand": "Me", "count": 2, "distances_Å": {"Zn–C": 1.932}, "bond_order": 0.65, "relaxed_force_constant_N_per_m": 225, "ligand's_intrinsic_charge_e": -0.56}, {"ligand": "OiPr", "count": 2, "binds": "bridging", "distances_Å": {"Zn–O": [1.942, 1.949]}, "sum_of_those_bonds'_orders": 0.42, "ligand's_intrinsic_charge_e": -0.77}], "angles_degrees": {"C–Zn–O": [138, 141], "O–Zn–O": [80]}, "distance_between_the_centres_Å": 2.962, "bond_order_between_the_centres": 0.0, "centre's_charge_e": {"intrinsic": 1.33, "Bader": 1.06}, "dipole_moment_D": 0.22, "highest_filled_level_eV": -7.06, "orbital_gap_eV": 6.65, "zero_point_energy_kJ_per_mol": 703.1, "entropy_at_298_K_J_per_mol_K": 608, "strongest_harmonic_infrared_bands_[cm⁻¹,km/mol]": [[611, 186], [710, 107], [1003, 187], [1170, 225], [3125, 134]], "atoms_Å": "Zn 0.000 0.000 0.000; C -1.519 0.970 -0.697; H -2.436 0.391 -0.565; H -1.399 1.160 -1.765; H -1.653 1.929 -0.194; C 2.616 1.022 3.260; C 1.322 1.122 2.478; C 0.109 0.928 3.368; O 1.316 0.181 1.427; H 3.476 1.159 2.603; H 2.699 0.040 3.735; H 2.658 1.781 4.044; H 1.267 2.125 2.031; H 0.076 1.677 4.163; H 0.136 -0.063 3.829; H -0.812 1.011 2.786; Zn 2.169 -1.557 1.282; C 3.463 -2.686 2.169; H 3.103 -2.978 3.158; H 4.409 -2.158 2.305; H 3.661 -3.596 1.601; C 0.115 -2.320 -2.399; C 0.681 -2.761 -1.064; C -0.282 -3.662 -0.314; O 1.010 -1.634 -0.283; H 0.821 -1.670 -2.918; H -0.817 -1.767 -2.253; H -0.097 -3.179 -3.038; H 1.608 -3.322 -1.250; H -0.516 -4.561 -0.889; H -1.217 -3.130 -0.115; H 0.147 -3.971 0.642"}}, {"species": "ZnMe(OiPr)", "name": "isopropoxo(methyl)zinc", "formula": "C4H10OZn", "spin": "singlet", "starts_relaxed": {"by the learned potential": 32, "by DFT, until clearly higher": 2}, "in_PBE0-D3(BJ)": {"bonds_to_the_centre": [{"ligand": "Me", "count": 1, "distances_Å": {"Zn–C": 1.905}, "bond_order": 0.67, "relaxed_force_constant_N_per_m": 244, "ligand's_intrinsic_charge_e": -0.52}, {"ligand": "OiPr", "count": 1, "distances_Å": {"Zn–O": 1.77}, "bond_order": 0.41, "relaxed_force_constant_N_per_m": 332, "ligand's_intrinsic_charge_e": -0.75}], "angles_degrees": {"C–Zn–O": [175]}, "centre's_charge_e": {"intrinsic": 1.27, "Bader": 0.98}, "dipole_moment_D": 1.24, "highest_filled_level_eV": -7.17, "orbital_gap_eV": 6.71, "zero_point_energy_kJ_per_mol": 349.6, "entropy_at_298_K_J_per_mol_K": 396, "strongest_harmonic_infrared_bands_[cm⁻¹,km/mol]": [[717, 60], [1015, 70], [1198, 143], [3023, 53], [3103, 88]], "atoms_Å": "Zn 0.000 0.000 0.000; C 0.802 -1.638 0.549; H 0.047 -2.326 0.934; H 1.538 -1.463 1.336; H 1.306 -2.121 -0.290; C 0.831 3.182 -0.580; C -0.372 2.518 -1.226; C -0.053 2.041 -2.633; O -0.873 1.478 -0.432; H 1.165 4.052 -1.150; H 1.669 2.477 -0.525; H 0.588 3.504 0.434; H -1.175 3.267 -1.297; H -0.923 1.554 -3.075; H 0.772 1.319 -2.609; H 0.249 2.869 -3.280"}}], "notes_on_the_results": {"remarks": ["The dimer is bridged by 2 OiPr."]}, "run_times": ["search over shapes, conformers and spins, with the learned potential OrbMol-v2, 2 runs (16 to 32 atoms): 84 to 452 s each on 4 vCPUs (AMD EPYC).", "PBE0-D3(BJ) relaxations and vibrations, in the DFT code (32 atoms): 501 s on 16 vCPUs (AMD EPYC).", "single points in four functionals, with PBE0's charges and bond orders, in the DFT code (32 atoms): 181 s on 16 vCPUs (AMD EPYC).", "PBE0-D3(BJ) relaxations and vibrations, in the DFT code (16 atoms): 144 s on 8 vCPUs (AMD EPYC).", "single points in four functionals, with PBE0's charges and bond orders, in the DFT code (16 atoms): 92 s on 8 vCPUs (AMD EPYC).", "CCSD(T) in a triple-zeta basis, and MP2 in a quadruple-zeta one, in the DFT code (32 atoms): 67 s on one H200.", "CCSD(T) in a triple-zeta basis, and MP2 in a quadruple-zeta one, in the DFT code (16 atoms): 197 s on 16 vCPUs (AMD EPYC)."]}